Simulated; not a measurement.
{"formula": "ScMnAu4", "space_group": "P4/mmm", "property": "plasma frequency and Fermi velocity", "method": {"name": "r²SCAN", "program": "The DFT code and BoltzTraP2 26.3.1", "known_error": "In our tests on 28 metals, its plasma frequencies missed the measured ones by 13% in the median and were mostly too high, most of all in the magnets Fe and FeSn, at 1.7 and 2.6 times the measured."}, "notes": ["BoltzTraP2 interpolated the bands from 266 irreducible k-points. The sums over the Fermi surface are at 300 K, without spin–orbit coupling. The plasma frequency is Drude's, unscreened. All electrons are taken to have one mean free path λ, which isn't calculated. Correlations that make electrons heavier are left out.", "These are the figures of the magnetic order that is given, and can change much with that order.", "The remaining notes are on the crystal's structure and ground state.", "r²SCAN can give a metal moments that are too large, or that the real one lacks, and can choose the wrong order."], "values": {"plasma_frequency_eV": 4.65, "rms_fermi_velocity_1e5_m_per_s": 6.44, "resistivity_times_mean_free_path_1e-16_ohm_m2": 15.7, "lowest_plasma_frequency_eV": 3.45, "highest_plasma_frequency_eV": 5.14, "resistivity_times_mean_free_path_along_best_axis_1e-16_ohm_m2": 13.9, "resistivity_times_mean_free_path_along_worst_axis_1e-16_ohm_m2": 21.0}, "structure": {"cell": {"a": 3.497, "c": 8.646}, "sites": [["Sc", "1a", 0, 0, 0], ["Mn", "1d", 0.5, 0.5, 0.5], ["Au", "2g", 0, 0, 0.3403], ["Au", "2h", 0.5, 0.5, 0.1681]], "relaxed_in": "r²SCAN", "starting_structure": "a calculated one from the Open Quantum Materials Database"}, "ground_state": {"method": "r²SCAN", "program": "dft", "energy_above_hull_meV_per_atom": 18, "magnetic_order": "antiferromagnetic"}, "notes_on_the_results": {"notes": ["The plasma frequency is 5.14 eV in the ab plane and 3.45 along c, with a root mean square of 4.65. On their own k-mesh, these sums have 0.35 states per eV and atom at the Fermi level.", "The resistivity times λ is 13.9 × 10⁻¹⁶ Ω m² in the ab plane and 21.0 along c, with a harmonic mean of 15.7."]}, "run_times": {"this_property": ["r²SCAN single point with band energies, 5 runs (12 atoms, 392 k-points, spin-polarised): from 18 s (bands at 56 k-points) to 62 s (bands at 320 k-points) on 16 vCPUs (AMD EPYC), summing to 3.3 min.", "BoltzTraP2, band interpolation and Boltzmann transport, 3 runs (12 atoms, 10 bands): from 8 s (56 irreducible k-points) to 9 s (112 irreducible k-points) on 4 vCPUs (AMD EPYC), summing to 25 s.", "Together these used 54 vCPU-minutes."]}}